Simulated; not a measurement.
{"formula": "C2H3N3OS", "space_group": "P-1", "property": "orbital make-up of the electronic states", "method": {"name": "r²SCAN+rVV10, with Löwdin's projections of the states", "program": "our DFT code", "known_error": "In our tests on 61 crystals, our DFT code and VASP agreed within 0.05 eV on a centre and 1 point on a share nine times in ten, but another choice of orbitals often changes a share by 10 to 60% of itself, and typically moves a centre by 0.1 eV, or by 0.3 for an early metal's d and 0.7 for a metal's p."}, "notes": ["Our DFT code projects the states on free atoms' orbitals, made orthogonal by Löwdin's method, and our own script averages over energy, so counts and shares are approximate.", "A shell's centre is the mean energy of the middle 80% of its filled states, over all its element's atoms, and its marks are the means around their 10% and 90% points. Its count includes its share of the bonds, so a formally empty shell has one too.", "Energies are from the valence-band top, and states are counted down to −12 eV. A shell may have gaps between its marks, so its centre is a mean and needn't be a level. Weight in a distant band can pull a mark far out, and the centre too.", "The shares of the highest filled and the lowest empty state are means over any states that are degenerate with them. Those within 0.3 eV can differ, since a flatter band nearby can outweigh that state.", "The rest of the states lies in shells that aren't named, such as most elements' outer s, or in no orbital, as between the atoms.", "The remaining notes are on the crystal's structure and ground state.", "In a crystal of molecules, the gap in r²SCAN+rVV10 was typically 35 to 45% narrower than by G₀W₀ in our tests."], "caution": "Some of these results are doubtful; see the notes after them.", "structure": {"cell": {"a": 6.952, "b": 10.033, "c": 10.452, "alpha": 64.95, "beta": 74.97, "gamma": 78.68}, "sites": [["C", "2i", 0.1125, 0.4834, 0.1804], ["C", "2i", 0.178, 0.0495, 0.523], ["C", "2i", 0.2305, 0.9057, 0.1055], ["C", "2i", 0.2619, 0.1102, 0.8624], ["C", "2i", 0.328, 0.4421, 0.9673], ["C", "2i", 0.3536, 0.8006, 0.5523], ["H", "2i", -0.0046, 0.3791, 0.3917], ["H", "2i", 0.0515, 0.9544, 0.743], ["H", "2i", 0.09, 0.434, 0.688], ["H", "2i", 0.06, 0.238, 0.9613], ["H", "2i", 0.1587, 0.7791, 0.3182], ["H", "2i", 0.2378, 0.6619, 0.8454], ["H", "2i", 0.3359, 0.6947, 0.2146], ["H", "2i", 0.4309, 0.3077, 0.5475], ["H", "2i", 0.475, 0.5905, 0.632], ["O", "2i", 0.1011, 0.1777, 0.4885], ["O", "2i", 0.2888, 0.1961, 0.7353], ["O", "2i", 0.4393, 0.4032, 0.8742], ["N", "2i", 0.0135, 0.4798, 0.3109], ["N", "2i", 0.1085, 0.601, 0.0621], ["N", "2i", 0.1285, 0.028, 0.1093], ["N", "2i", 0.1511, 0.1394, 0.9747], ["N", "2i", 0.1528, 0.9414, 0.6551], ["N", "2i", 0.2303, 0.5761, 0.9469], ["N", "2i", 0.2299, 0.7776, 0.2212], ["N", "2i", 0.2477, 0.8036, 0.6735], ["N", "2i", 0.4534, 0.6755, 0.5381], ["S", "2i", 0.2641, 0.3304, 0.1578], ["S", "2i", 0.3447, 0.9695, 0.4044], ["S", "2i", 0.3609, 0.9182, 0.9339]], "relaxed_in": "r²SCAN+rVV10", "starting_structure": "a measured one from the Crystallography Open Database"}, "values": {"filled_shells": {"C 2p": {"electrons_per_atom": 2.0, "centre_eV": -6.67, "lower_mark_eV": -10.6, "upper_mark_eV": -3.3}, "H 1s": {"electrons_per_atom": 0.5, "centre_eV": -8.69, "lower_mark_eV": -11.0, "upper_mark_eV": -5.8}, "O 2p": {"electrons_per_atom": 4.7, "centre_eV": -4.18, "lower_mark_eV": -7.8, "upper_mark_eV": -1.4}, "N 2p": {"electrons_per_atom": 3.7, "centre_eV": -5.98, "lower_mark_eV": -11.1, "upper_mark_eV": -0.9}, "S 3p": {"electrons_per_atom": 3.9, "centre_eV": -3.86, "lower_mark_eV": -8.4, "upper_mark_eV": -1.7}}, "shares_within_0.3_eV_of_the_valence_band_top_percent": {"N 2p": 72, "O 2p": 14, "C 2p": 10, "S 3p": 1, "the rest": 2}, "shares_within_0.3_eV_of_the_conduction_band_bottom_percent": {"C 2p": 40, "S 3p": 17, "N 2p": 14, "O 2p": 8, "H 1s": 2, "the rest": 19}, "shares_of_the_highest_filled_state_percent": {"N 2p": 71, "O 2p": 16, "C 2p": 11, "S 3p": 1, "the rest": 2}, "shares_of_the_lowest_empty_state_percent": {"C 2p": 42, "N 2p": 16, "S 3p": 14, "O 2p": 10, "the rest": 18}}, "ground_state": {"method": "r²SCAN+rVV10", "program": "our DFT code", "energy_above_hull_meV_per_atom": 181, "magnetic_order": "none"}, "notes_on_the_results": {"notes": ["What a shell has below the lowest energy that is counted, as in the 2s bands of N, O and F, is left out, so its count can be short. That limit may run through a band here, so the marks and centres of C 2p, H 1s and N 2p may depend on it.", "The remaining notes are on the crystal's structure and ground state.", "Its volume ends 8% smaller than in the measured structure from which it began. The calculation leaves out thermal and zero-point expansion."]}, "run_times": {"this_property": ["Our DFT code, r²SCAN+rVV10 single point with density of states (60 atoms, 36 k-points, 324-point k-mesh for the density of states): 4.8 min on 16 vCPUs (Intel Xeon)."]}}